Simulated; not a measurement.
{"material": "rutile TiO₂, as a (100) film strained 25% of the way to the lattice of RuO₂", "wanted": "its permittivity, soft modes and gap, as a capacitor's dielectric", "series": ["rutile TiO₂, as a (hkl) film strained 25% of the way to the lattice of RuO₂: the film's plane changes", "rutile TiO₂, as a (100) film strained 25% of the way to the lattice of an electrode: the electrode changes", "rutile TiO₂, as a (100) film strained towards the lattice of RuO₂: the share of the misfit changes"], "method": "Plane-wave PAW DFT in VASP 6.6.1 (a patched build, r10), at 0 K and without spin, in a neutral periodic cell, Ti₈O₁₆. It has a cutoff of 600 eV, mostly the GW potentials, a correction for Pulay stress, and 16 k-points, moved a quarter of a step off Γ. The learned potential PET-MAD searched for distortions from 33 shaken starts, and PBEsol relaxed its lowest minimum. As that was polar, PBEsol also relaxed three starts with rutile's vibration at (½, ½, ¼) in place of the polar shift, of which none ended clearly lower. Since a modulated form came close, r²SCAN+rVV10 and the LDA relaxed it too, and it ended no more than 0.2 meV per formula unit lower. Each functional relaxed the atoms and the lattice itself, and went on downhill wherever a vibration at Γ was unstable, alone or with a strain, whose stiffness was taken from the learned potential. So only distortions with this cell's period were tried. The film is a bulk cell with no surfaces, which can stretch and shear out of its plane. Its strain is counted from the stress-free cell's lattice in the same functional, made tetragonal at its own volume, and is positive in tension. The electrode gives only its lattice, which is relaxed in that functional without spin. The misfit is between the two crystals' lattices, each averaged to its ideal phase's symmetry. Force constants are by central differences: along all 69 directions in PBEsol, and along the soft and polar ones (15 in r²SCAN+rVV10 and 15 in the LDA) in the others, with PBEsol's between the rest. Optical permittivities and Born charges are by perturbation theory, which VASP doesn't have for meta-GGAs. So each permittivity that is labelled r²SCAN+rVV10 has that functional's structure and forces, but PBEsol's optical part and Born charges on that structure. For fields of 1 MV/cm, the atoms are relaxed at fixed strain under the field's forces on their zero-field Born charges, with the symmetry that the field leaves. Gaps are on a finer mesh through Γ. A hybrid's is for the r²SCAN+rVV10 structure, as PBEsol's gap there plus the hybrid's change from it on a coarse mesh. The dielectric-dependent hybrid is PBE0 with its share of exact exchange set to 1 over PBEsol's mean optical permittivity there.", "definitions": "Permittivities are relative and at fixed strain, for one domain with classical ions at 0 K, and have no part from moving walls, hopping defects or carriers. a, b and c are the conventional axes of the ideal rutile structure, as this cell deforms them. Where it shears them, values along a, b and c are along the three perpendicular directions that lie nearest to them. A mean is a third of the trace. A numerical range is for every force constant being 0.1 eV/Å² stiffer or softer, and a permittivity is given as over a value where a direction that carries a dipole is too flat to resolve. The permittivity between two fields is the change in electric displacement over the change in field, each applied to the relaxed cell. An axis's soft mode is the lowest transverse vibration that gives at least a tenth of the ions' permittivity along it, or else the one that gives most. Where several give about a tenth, a slight change in the forces can change which that is. Even with no strain, a film's plane can split equal vibrations, and so their share. A negative frequency is an imaginary one. A polar distortion is one that allows a polarisation which the ions on their ideal sites wouldn't, and may be only a dopant's off-centring. Shifts are from the nearest ideal sites, less the anions' mean shift. Their polarisation has no part from the electrons, and includes that of the atoms that move around a dopant or vacancy, which isn't ferroelectricity. Space groups hold within 0.012 Å, and coordinations are Hoppe's effective ones. A cell's framework is the bonds of the cations on Ti's sites, up to 1.3 times each one's mean length. The cell counts as its phase while it keeps most of the ideal framework's bonds, gains few others, and keeps roughly its shape, so it may be tilted, distorted, or rebuilt around a dopant.", "known_errors": ["Against measurements, where the first method is judged by marks that were set beforehand. In these checks alone, a cell with any polar distortion counts as having a 1/ε of 0, since none of the measured crystals is ferroelectric.", "1/ε of rutile, anatase, SnO₂ and GeO₂ at room temperature, in r²SCAN+rVV10, PBEsol and the LDA: 7 values are off by a mean 27%, 31% and 21%, or with signs −23%, −31% and −19% (mark 20%). That misses.", "1/ε of rutile, titanates and BaZrO₃ under 50 K, in r²SCAN+rVV10, PBEsol and the LDA: 6 values are off by a mean 32%, 49% and 31%, or with signs −27%, −49% and −2.7% (mark 20%). That misses.", "1/ε between undoped oxides or their axes, in r²SCAN+rVV10, PBEsol and the LDA: 20 changes are off by 23%, 24% and 26% of their mean size (mark 50%); the sign is right in 20, 20 and 20 of 20 (mark 80%). That passes. Scored again afterwards, with each polar cell's own permittivity: 20 changes are off by 24%, 26% and 26% of their mean size; the sign is right in 20, 19 and 20 of 20.", "Anatase's soft mode under strain, with no measurement on strained rutile, in r²SCAN+rVV10, PBEsol and the LDA: 3 changes are off by 113%, 121% and 62% of their mean size (mark 50%); the sign is right in 3, 3 and 3 of 3 (mark 100%). That misses.", "SrTiO₃'s permittivity between ±1 MV/cm at room temperature, from a fit that is probably extrapolated, and which of two directions in rutile a field lowers more, in r²SCAN+rVV10, PBEsol and the LDA: 1 value is off by 39%, 54% and 17%, or with signs 39%, 54% and 17% (mark 30%); the sign is right in 1, 1 and 1 of 1 (mark 100%). That misses.", "Undoped oxides' soft modes at room temperature, in r²SCAN+rVV10, PBEsol and the LDA: 11 values are off by a mean 17%, 27% and 15%, or with signs −14%, −27% and −9% (mark 15%). That misses.", "Lattice constants from rutile to RuO₂, IrO₂ and SnO₂, in r²SCAN+rVV10, PBEsol and the LDA: 6 changes are off by 10%, 17% and 16% of their mean size (mark 20%); the sign is right in 6, 6 and 6 of 6 (mark 100%). That passes.", "Undoped oxides' lattice constants at room temperature, in r²SCAN+rVV10, PBEsol and the LDA: 12 values are off by a mean 0.2%, 0.3% and 1.2%, or with signs −0.2%, −0.3% and −1.2% (mark 0.5%). That passes.", "Undoped oxides' optical permittivity, which for the first method is PBEsol's on its structure, in r²SCAN+rVV10, PBEsol and the LDA: 7 values are off by a mean 15%, 16% and 15%, or with signs 15%, 16% and 15% (mark 10%). That misses.", "Undoped oxides' gaps, mostly optical ones, in HSE06, the dielectric-dependent hybrid, r²SCAN+rVV10, PBEsol and the LDA: 18 values are off by a mean 8%, 6%, 29%, 42% and 40%, or with signs −2.6%, 3.0%, −29%, −42% and −40% (mark 10%); 11 changes are off by 38%, 20%, 38%, 48% and 43% of their mean size (mark 50%); the sign is right in 10, 11, 10, 9 and 10 of 11 (mark 80%). That passes.", "Undoped rutile TiO₂ is much too soft here. Its permittivity in r²SCAN+rVV10 is about 270 along a and 440 along c, against a measured 90 and 167 at room temperature, and 115 and 251 at 4 K (Samara and Peercy). So it probably turns polar too readily with strain or dopants. In PBEsol even the stress-free crystal distorts, by its vibration at (½, ½, ¼), which the real one doesn't.", "A ferroelectric cell's permittivity is that of one frozen domain. So a dopant or strain that makes it more polar can lower it here, and yet raise it at room temperature, by bringing the Curie point nearer. No such permittivity has a check against measurements.", "A finer k-mesh moved a soft mode's force constant by up to 0.1 eV/Å² in rutile, anatase and SrTiO₃, which is about 3% of a permittivity of 100, and 30% of one of 1,000. Equivalent axes can differ by as much. Four cases were repeated whole on finer meshes, which moved their gaps by under 1%.", "In the first 63 repeats in Quantum ESPRESSO, with other potentials, PBEsol's 1/ε differed by a median 3%. Soft crystals differed more: KTaO₃'s permittivity was about 330 here and 2,500 there, and BaO's 109 and 75.", "The learned potential slightly favours polar forms. Of the first 135 cells that were searched again from another seed, two ended lower, by 1 and 4 meV per formula unit. "], "doubts": ["Some of these results are doubtful; see the notes after them."], "static_permittivity_normal_to_the_film": {"r²SCAN+rVV10": 396, "PBEsol": 317, "LDA": 258}, "static_permittivity_along_a_b_c": {"r²SCAN+rVV10": [396, 368, 1330], "PBEsol": [317, 287, 457], "LDA": [258, 243, 680]}, "mean_static_permittivity": {"r²SCAN+rVV10": 700, "PBEsol": 354, "LDA": 393}, "optical_permittivity_along_a_b_c": {"PBEsol on the r²SCAN+rVV10 structure": [7.54, 7.52, 8.88], "PBEsol": [7.42, 7.38, 8.64], "LDA": [7.57, 7.54, 8.89]}, "normal to the film": {"static_permittivity's_numerical_range": {"r²SCAN+rVV10": [359, 443], "PBEsol": [291, 347], "LDA": [242, 276]}, "permittivity_between_fields_of_±1_MV_per_cm": {"r²SCAN+rVV10": 258, "PBEsol": 314, "LDA": 208}, "polarisation_gained_in_each_field_uC_per_cm2": {"r²SCAN+rVV10": [22.74, 22.74], "PBEsol": [27.7, 27.7], "LDA": [18.29, 18.29]}, "energy_stored_in_each_field_J_per_cm3": {"r²SCAN+rVV10": [9.53, 9.53], "PBEsol": [10.91, 10.91], "LDA": [8.18, 8.18]}}, "soft_mode_along_a_b_c_per_cm": {"r²SCAN+rVV10": [93, 97, 60], "PBEsol": [102, 106, 100], "LDA": [115, 119, 86]}, "its_share_of_the_ions'_permittivity": {"r²SCAN+rVV10": [0.99, 0.99, 1.0], "PBEsol": [0.99, 0.99, 1.0], "LDA": [0.98, 0.98, 1.0]}, "the_cell's_lowest_and_highest_optical_vibration_per_cm": {"PBEsol": [28, 798]}, "gap_eV": {"r²SCAN+rVV10": 2.18, "PBEsol": 1.9, "LDA": 1.81, "HSE06": 3.38, "dielectric-dependent hybrid": 2.96}, "dielectric-dependent_hybrid's_share_of_exact_exchange": 0.125, "space_group": {"r²SCAN+rVV10": "Pnnm", "PBEsol": "Pnn2, with a polar distortion", "LDA": "Pnnm"}, "a_b_c_A": {"r²SCAN+rVV10": [4.57, 4.554, 2.989], "PBEsol": [4.584, 4.561, 2.978], "LDA": [4.538, 4.521, 2.959]}, "angles_deg": {"r²SCAN+rVV10": [90.0, 90.0, 90.0], "PBEsol": [90.0, 90.0, 90.0], "LDA": [90.0, 90.0, 90.0]}, "volume_per_formula_unit_A3": {"r²SCAN+rVV10": 31.11, "PBEsol": 31.13, "LDA": 30.35}, "mean_polar_shift_of_Ti_along_a_b_c_A": {"r²SCAN+rVV10": [0.0, 0.0, 0.0], "PBEsol": [0.0, 0.0, 0.067], "LDA": [0.0, 0.0, 0.0]}, "polarisation_of_the_ions'_shifts_by_formal_charges_uC_per_cm2": {"r²SCAN+rVV10": 0.0, "PBEsol": 13.8, "LDA": 0.0}, "as_a_film": {"normal_along_a_b_c": [1.0, 0.0, 0.0], "electrode's_a_c_A": {"r²SCAN+rVV10": [4.466, 3.106], "PBEsol": [4.466, 3.094], "LDA": [4.43, 3.077]}, "strain_of_a_c_that_sets_the_plane_percent": {"r²SCAN+rVV10": [-0.64, 1.32], "PBEsol": [-0.69, 1.31], "LDA": [-0.67, 1.35]}, "mean_stress_in_the_plane_GPa": {"r²SCAN+rVV10": 2.4, "PBEsol": 1.9, "LDA": 2.5}, "energy_over_the_stress-free_cell_meV_per_formula_unit": {"r²SCAN+rVV10": 6.9, "PBEsol": 6.2, "LDA": 6.9}}, "what_explains_them_in_r²SCAN+rVV10": {"by_element": {"Ti": {"mean_bond_A": 1.959, "shortest_bond_A": 1.956, "coordination": 6.0, "largest_shift_A": 0.0, "mean_PBEsol_born_charge_along_a_b_c_e": [6.4, 6.36, 7.63]}, "O": {"largest_shift_A": 0.01, "mean_PBEsol_born_charge_along_a_b_c_e": [-3.2, -3.18, -3.82]}}, "framework's_bonds": {"ideal": 48, "lost": 0, "new": 0}, "valence_edge": {"over_the_mean_potential_at_the_oxygen_cores_eV": 122.8, "elements'_shares": {"O": 0.98}}, "conduction_edge": {"over_the_mean_potential_at_the_oxygen_cores_eV": 124.99, "elements'_shares": {"Ti": 0.97}}}, "changes": {"from": "rutile TiO₂, as a (100) film at 0% biaxial strain", "1000 over the static permittivity normal to the film": {"r²SCAN+rVV10": -1.2, "PBEsol": -0.2, "LDA": -1.2, "methods_agree_on_the_sign": "too close to tell"}, "1000 over the mean static permittivity": {"r²SCAN+rVV10": -1.7, "PBEsol": 0.8, "LDA": -1.6, "methods_agree_on_the_sign": "no"}, "the permittivity between fields of ±1 MV/cm normal to the film": {"r²SCAN+rVV10": 47.0, "PBEsol": 50.0, "LDA": 32.0, "methods_agree_on_the_sign": "yes"}, "the gap, in eV": {"r²SCAN+rVV10": -0.03, "PBEsol": 0.03, "LDA": -0.03, "HSE06": -0.02, "dielectric-dependent hybrid": -0.04, "methods_agree_on_the_sign": "no"}}, "r²SCAN+rVV10_structure": {"cell_A": [[4.57, 4.554, 0.0], [4.57, -4.554, 0.0], [-4.57, 0.0, -5.979]], "fractional_positions": {"Ti": "0.3750 0.8750 0.7500; 0.1250 0.6250 0.2500; 0.8750 0.3750 0.7500; 0.2500 0.2500 0.5000; 0.6250 0.1250 0.2500; 0.0000 0.0000 0.0000; 0.7500 0.7500 0.5000; 0.5000 0.5000 0.0000", "O": "0.3758 0.1796 0.7500; 0.3742 0.5704 0.7500; 0.0546 0.7508 0.5000; 0.4454 0.7492 0.5000; 0.1242 0.3204 0.2500; 0.1258 0.9296 0.2500; 0.1954 0.4992 0.0000; 0.8742 0.0704 0.7500; 0.8758 0.6796 0.7500; 0.5546 0.2508 0.5000; 0.9454 0.2492 0.5000; 0.6258 0.4296 0.2500; 0.3046 0.0008 0.0000; 0.6954 0.9992 0.0000; 0.6242 0.8204 0.2500; 0.8046 0.5008 0.0000"}}, "notes_on_the_results": {"doubts": ["The cell has a polar distortion in PBEsol but not in r²SCAN+rVV10 and the LDA, so their static permittivities lie on opposite sides of a polar instability.", "In PBEsol the cell is polar, so its permittivity may be a frozen ferroelectric's, and far from that at room temperature.", "In r²SCAN+rVV10 a vibration is so flat that the space group, and the directions of any tilts or polarisation, aren't settled."]}, "run_times": ["a search with the learned potential PET-MAD, 3 runs (12 to 24 atoms): 31 to 63 s each on 16 vCPUs (AMD EPYC).", "PBEsol relaxation in VASP, 10 runs (12 to 24 atoms): 210 to 1,227 s each on 16 vCPUs (AMD EPYC, Intel Xeon).", "PBEsol forces on displaced atoms in VASP, 10 runs (24 atoms): 512 to 931 s each on 16 vCPUs (AMD EPYC, Intel Xeon).", "r²SCAN+rVV10 relaxation in VASP, 6 runs (12 to 24 atoms): 988 to 1,492 s each on 16 vCPUs (AMD EPYC, Intel Xeon).", "PBEsol permittivity and Born charges by perturbation theory in VASP, 3 runs (24 atoms): 767 to 1,226 s each on 16 vCPUs (AMD EPYC).", "r²SCAN+rVV10 forces on displaced atoms in VASP, 5 runs (24 atoms): 730 to 1,359 s each on 16 vCPUs (AMD EPYC, Intel Xeon).", "r²SCAN+rVV10 relaxation under constant forces in VASP, 2 runs (24 atoms): 754 to 1,557 s each on 16 vCPUs (AMD EPYC, Intel Xeon).", "r²SCAN+rVV10 levels on a fine mesh in VASP (24 atoms): 478 s on 16 vCPUs (AMD EPYC).", "PBEsol relaxation under constant forces in VASP (24 atoms): 721 s on 16 vCPUs (AMD EPYC).", "PBEsol levels on a fine mesh in VASP, 3 runs (24 atoms): 171 to 325 s each on 16 vCPUs (AMD EPYC).", "LDA relaxation in VASP, 4 runs (12 to 24 atoms): 366 to 877 s each on 16 vCPUs (AMD EPYC).", "LDA forces on displaced atoms in VASP, 2 runs (24 atoms): 286 to 756 s each on 16 vCPUs (AMD EPYC, Intel Xeon).", "LDA permittivity and Born charges by perturbation theory in VASP (24 atoms): 822 s on 16 vCPUs (Intel Xeon).", "LDA relaxation under constant forces in VASP (24 atoms): 252 s on 16 vCPUs (AMD EPYC).", "LDA levels on a fine mesh in VASP (24 atoms): 190 s on 16 vCPUs (AMD EPYC).", "HSE06 single point in VASP, 2 runs (24 atoms): 446 to 667 s each on 32 vCPUs (AMD EPYC, Intel Xeon).", "dielectric-dependent hybrid single point in VASP (24 atoms): 740 s on 32 vCPUs (AMD EPYC)."]}